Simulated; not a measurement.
{"formula": "Li2PdO2", "space_group": "Immm", "property": "effective masses", "method": {"name": "r²SCAN without spin–orbit coupling or phonons, as the bare bands' conductivity masses, averaged over each edge's carriers at 300 K", "program": "The DFT code and BoltzTraP2 26.3.1", "known_error": "We have no test on the edges of a gap that may lie between d levels, whose masses depend strongly on the functional."}, "notes": ["A carrier's mass is the harmonic mean over directions.", "The distance to the next band is the least at one k-point, among the states within 0.1 eV of the edge.", "Coordinates of k are in the reciprocal axes of the conventional cell.", "The remaining notes are on the crystal's structure and ground state.", "In our tests on compounds of Rh, Ir, Pd, Pt or Au with oxygen or a halogen, the gap in r²SCAN was typically 30 to 50% narrower than HSE06's, which may itself be too wide."], "caution": "Some of these results are doubtful; see the notes after them.", "structure": {"cell": {"a": 2.991, "b": 3.743, "c": 9.203}, "sites": [["Li", "4i", 0, 0, 0.2992], ["Pd", "2a", 0, 0, 0], ["O", "4j", 0.5, 0, 0.1509]], "relaxed_in": "r²SCAN", "starting_structure": "a measured one from the Crystallography Open Database"}, "values": {"electron_mass_mₑ": 0.98, "electron_masses_by_direction_mₑ": {"along a": 0.59, "along c": 0.87, "along b": 4.9}, "electron_density_of_states_mass_mₑ": 2.1, "effective_density_of_conduction_states_at_300_K_per_cm3": 7.4e+19, "conduction_bottom_at": "near k = (0.29, 0.01, 1)", "distance_to_the_next_conduction_band_eV": 3.86, "hole_mass_mₑ": 2.4, "hole_masses_by_direction_mₑ": {"along a": 1.4, "along c": 2.6, "along b": 8.5}, "hole_density_of_states_mass_mₑ": 6.3, "effective_density_of_valence_states_at_300_K_per_cm3": 4e+20, "valence_top_at": "near k = (0, 0.2, 1)", "distance_to_the_next_valence_band_eV": 0.18}, "ground_state": {"method": "r²SCAN", "program": "dft", "energy_above_hull_meV_per_atom": 0, "magnetic_order": "none"}, "notes_on_the_results": {"notes": ["HSE06 puts the valence top at zone-boundary point k = (0.5, 0.5, 0), so the holes' masses may differ from these.", "The gap of these bands, 1.61 eV, is well under HSE06's with spin–orbit coupling, 3.20, so their edges may be other states than the real ones, or have other shapes."]}, "run_times": {"this_property": ["r²SCAN single point with band energies, 6 runs (5 atoms, 200 k-points): from 2 s (bands at 2 k-points) to 8 s (bands at 320 k-points) on 4 vCPUs (AMD EPYC), summing to 33 s.", "BoltzTraP2, band interpolation and Boltzmann transport (5 atoms, 3 bands, 687 irreducible k-points): 14 s on 4 vCPUs (Intel Xeon).", "Together these used 3.1 vCPU-minutes."]}}